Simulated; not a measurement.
{"material": "amorphous SiO₂/largely crystalline HfO₂ with an oxide layer of 50% Pm and 50% Sm, at 10.9×10¹⁴ cations/cm²", "family": "thinner and thicker dipole layers between amorphous silica and largely crystalline hafnia", "design": {"dopant": "Pm", "codopant": "Sm", "share": 50, "cations": 12}, "added_cations_1e14_per_cm2": {"Pm": 5.44, "Sm": 5.44}, "method": "Learned potentials made this structure. NEP89 quenched the two films, and PET-MAD relaxed them, and then, with every mass set to 25 u, melted the middle of the stack at 5000 K, held it at 3200 K for 4.5 ps, cooled it to 1400 K in 9 ps and then to 100 K, and relaxed it. r²SCAN in our DFT code at 500 eV (PAW, Γ point, dipole correction) then relaxed it for up to 12 steps, towards 0.12 eV/Å. Atoms tagged 0 stayed where the potentials put them, and those tagged 2 moved as one body. The undoped stacks' and crystalline oxides' values were calculated beforehand in our DFT code, with the same PAW files. A threshold shift is the vacuum step of a blank, which is the same stack with a layer of HfO₂, less this stack's. The learned potential is poor for open 4f shells, so it melted La in place of Pm, and only the DFT relaxation tells the two apart. There Pm is trivalent, with its 4f electrons held in the core, so their levels are left out of the gap. The learned potential is poor for open 4f shells, so it melted Y in place of Sm, and only the DFT relaxation tells the two apart. There Sm is trivalent, with its 4f electrons held in the core, so their levels are left out of the gap. The blank's layer has as many cations as this one. What HSE06 adds to the blank is taken from a blank with eight. No cell was tested for whether bonds still join the silica to the hafnia.", "check_against_measurements": "At this dose the method failed its check. With La, Al and Y, mean shifts from the blank were 0.37 V off, where predicting no shift gives 0.29, though the three came out in the measured order. From the stack with no layer, which wasn't the check's zero, they were 0.20 V off. The measured values were interpolated or scaled from other doses, and the other elements and quantities are unchecked at this one. No measured shift was compared for Pm. No measured shift was compared for Sm.", "limits": "There is no silicon channel, gate metal or fixed charge, and the layer was put at the interface by hand. The potentials have no explicit long-range electrostatics. PET-MAD's energies favour large dipoles more than r²SCAN's do, so it probably exaggerates differences between layers. The slab's free faces can set its gap. The melt's height is fixed by an assumed volume for each oxide, which the added thickness mostly repeats.", "note": "This is one small glass. Its step scatters from glass to glass by 0.6 to 1.2 V, depending on the layer, so only the mean of many is a prediction. A state's shares are as our DFT code divides it among the atoms, and another division would give other shares.", "caution": "Some of these results are doubtful; see the notes after them.", "zero_of_the_shifts": "The blank only adds HfO₂ to HfO₂, which should shift nothing, yet its vacuum step lies 0.41 ± 0.05 V from that of the stack with no layer, for an unknown cause. So the zero of these shifts is unsure by about that much, and those from the blank were mostly more negative than the measured ones.", "threshold_shift_of_all_cells_V": {"mean": -0.766, "standard_error": 0.071, "cells": 128, "mean_from_the_stack_with_no_layer": -0.356}, "r2SCAN": {"vacuum_step_hafnia_less_silica_eV": -1.646, "slab_gap_eV": 3.992, "highest_filled_state_shares": {"O": 0.94, "Si": 0.0, "Hf": 0.03, "Pm": 0.01, "Sm": 0.01}, "lowest_empty_state_shares": {"O": 0.42, "Si": 0.0, "Hf": 0.57, "Pm": 0.0, "Sm": 0.01}, "threshold_shift_V": -0.164, "largest_force_left_eV_per_angstrom": 0.095, "dopants": {"Pm": {"effective_coordination_number": 5.59, "oxygen_bond_angstrom": 2.368, "share_of_its_oxygens_on_Si": 0.39, "share_of_its_oxygens_on_Hf": 0.61}, "Sm": {"effective_coordination_number": 5.85, "oxygen_bond_angstrom": 2.359, "share_of_its_oxygens_on_Si": 0.34, "share_of_its_oxygens_on_Hf": 0.59}}, "Si_O_Si_bridges": 40, "oxygens_on_one_Si": 16, "O_O_bonds": 0}, "structure_from_the_learned_potentials": {"cell_angstrom": [10.5, 10.5, 31.0], "elements": "O Si Si Si O O O Si O O O Si Si O Si O Si Si Si O Si O O Si O O O Si Si O O O O O Si O O Si O O Si O O O O Si O O Si O O O O Si O Si O O O Si Si O O Si O O O O O O O O Hf O O Hf O O O O Hf O O Hf Hf O Hf O O O Hf O Hf O O O O O Hf O Hf O O O Hf O O Hf O O Hf Hf O O Hf O O O O Hf Hf O O O O Hf O Hf O O Hf O O O Hf O O O Hf O Hf O O Hf O Pm Sm O O O Sm O O Pm O O Sm Sm Sm O O O O Pm Pm Sm Pm O Pm O O O O O", "tags": "111000111110010001101110010110011100010110000011001010110000011100100001212122111212211222111112212121112212111121222211221111222212112222221121111111111111111111111111111111", "positions_angstrom": [[3.994, 4.28, 14.04], [5.488, 5.012, 14.182], [6.367, 7.403, 9.321], [1.159, 3.825, 6.114], [6.919, 7.622, 6.13], [6.469, 1.469, 6.352], [10.28, 4.051, 10.014], [9.237, 3.496, 11.106], [8.363, 1.187, 13.774], [7.786, 0.051, 11.431], [9.091, 9.165, 13.504], [8.874, 3.632, 6.44], [10.361, 4.846, 8.615], [4.885, 1.825, 13.327], [3.841, 4.795, 5.918], [1.033, 4.197, 7.701], [7.846, 0.888, 7.029], [8.266, 0.917, 10.136], [4.586, 9.862, 10.137], [4.77, 3.497, 5.519], [7.319, 5.868, 11.951], [9.855, 0.886, 10.09], [2.592, 9.828, 19.463], [8.081, 8.376, 7.014], [1.217, 0.791, 8.351], [8.51, 4.797, 11.69], [1.856, 8.238, 7.532], [5.598, 9.028, 20.939], [0.553, 10.461, 9.555], [8.982, 2.022, 6.733], [10.392, 9.069, 8.984], [6.091, 4.978, 12.632], [5.487, 8.518, 10.042], [6.852, 6.367, 10.477], [2.26, 1.358, 7.248], [3.602, 4.779, 7.517], [3.718, 9.927, 8.742], [9.636, 2.268, 13.803], [2.317, 4.683, 5.326], [8.003, 2.529, 10.534], [4.589, 2.828, 14.56], [7.567, 8.204, 8.573], [1.594, 2.268, 6.1], [10.159, 4.002, 5.488], [4.715, 6.122, 5.597], [6.066, 3.047, 6.402], [5.682, 6.396, 14.877], [5.355, 0.756, 10.269], [0.318, 7.854, 8.007], [0.245, 6.421, 8.781], [0.426, 1.751, 14.632], [8.157, 9.908, 6.473], [1.474, 10.281, 10.845], [4.162, 3.597, 8.46], [10.007, 2.718, 12.281], [7.979, 10.217, 13.058], [7.372, 3.883, 5.878], [3.384, 2.216, 8.061], [7.768, 0.681, 8.614], [3.17, 9.232, 7.365], [5.41, 7.195, 6.606], [4.113, 3.863, 10.02], [7.893, 6.892, 13.003], [2.226, 9.476, 12.053], [5.585, 6.609, 8.121], [2.811, 0.039, 6.472], [3.799, 9.607, 11.561], [9.612, 7.793, 6.887], [8.996, 4.578, 7.762], [4.389, 8.449, 6.674], [5.712, 3.369, 7.974], [4.579, 9.941, 21.75], [4.241, 0.117, 25.246], [9.021, 3.43, 14.709], [5.713, 0.118, 23.861], [8.999, 0.341, 21.598], [2.948, 8.874, 25.618], [8.234, 7.116, 23.666], [9.592, 8.874, 21.622], [5.908, 9.762, 19.516], [2.519, 5.241, 18.394], [8.237, 3.617, 23.667], [3.084, 10.109, 16.534], [4.241, 3.617, 25.248], [6.825, 5.37, 24.152], [4.15, 1.554, 20.101], [0.46, 7.134, 16.605], [5.708, 7.118, 23.858], [0.142, 1.867, 25.669], [0.142, 8.868, 25.671], [6.294, 1.57, 19.665], [7.065, 5.451, 22.022], [7.899, 3.546, 21.542], [7.048, 1.69, 21.964], [1.518, 5.426, 22.09], [2.988, 0.118, 23.66], [5.389, 8.866, 25.674], [8.149, 0.412, 19.776], [9.493, 3.617, 25.249], [4.712, 7.678, 20.597], [1.575, 5.372, 24.146], [1.954, 1.982, 21.942], [8.03, 2.896, 19.599], [9.425, 4.981, 21.169], [1.578, 1.869, 24.145], [0.457, 7.12, 23.856], [2.007, 7.066, 19.766], [6.828, 1.867, 24.154], [5.873, 3.655, 20.498], [0.147, 0.281, 20.206], [5.616, 5.723, 20.316], [8.519, 7.099, 21.411], [5.713, 3.618, 23.861], [4.259, 5.473, 21.765], [1.577, 8.87, 24.144], [0.462, 0.119, 23.855], [0.14, 5.369, 25.671], [5.386, 5.369, 25.674], [0.313, 8.876, 17.877], [0.672, 3.656, 21.241], [9.491, 7.118, 25.248], [8.239, 0.111, 23.668], [2.577, 3.682, 17.199], [1.894, 8.827, 21.872], [9.179, 3.168, 17.269], [9.792, 1.577, 18.652], [2.986, 3.62, 23.664], [9.496, 0.115, 25.247], [8.2, 5.37, 25.622], [8.202, 1.87, 25.623], [0.654, 8.739, 19.88], [2.946, 5.374, 25.617], [0.661, 8.384, 15.101], [3.965, 1.892, 15.669], [6.827, 8.868, 24.151], [2.982, 7.127, 23.662], [0.461, 3.62, 23.856], [2.95, 1.87, 25.617], [4.238, 7.12, 25.246], [5.39, 1.867, 25.674], [2.839, 6.899, 21.56], [0.132, 3.25, 19.435], [8.2, 8.867, 25.624], [2.837, 0.156, 21.244], [0.416, 5.706, 15.088], [4.33, 10.213, 14.5], [3.191, 1.615, 17.792], [6.04, 3.607, 14.993], [2.481, 6.907, 17.096], [6.593, 9.735, 13.768], [0.52, 3.715, 16.076], [0.485, 5.359, 17.764], [6.043, 1.783, 17.774], [10.465, 7.155, 13.289], [1.663, 7.984, 12.115], [7.261, 6.77, 19.763], [7.669, 2.159, 16.137], [0.924, 10.383, 15.822], [3.894, 3.314, 21.569], [0.989, 1.409, 17.505], [4.501, 5.745, 18.679], [2.47, 4.075, 20.123], [9.688, 7.29, 19.731], [8.973, 5.061, 18.683], [4.013, 8.362, 17.967], [7.3, 7.86, 14.976], [5.528, 2.714, 11.245], [9.649, 2.274, 21.808], [7.96, 8.973, 18.13], [2.258, 10.169, 13.534], [6.929, 8.674, 21.845], [8.816, 0.5, 17.081], [8.783, 7.251, 16.611], [6.123, 8.776, 16.649]]}, "structure_after_r2SCAN": {"cell_angstrom": [10.5, 10.5, 31.0], "elements": "O Si Si Si O O O Si O O O Si Si O Si O Si Si Si O Si O O Si O O O Si Si O O O O O Si O O Si O O Si O O O O Si O O Si O O O O Si O Si O O O Si Si O O Si O O O O O O O O Hf O O Hf O O O O Hf O O Hf Hf O Hf O O O Hf O Hf O O O O O Hf O Hf O O O Hf O O Hf O O Hf Hf O O Hf O O O O Hf Hf O O O O Hf O Hf O O Hf O O O Hf O O O Hf O Hf O O Hf O Pm Sm O O O Sm O O Pm O O Sm Sm Sm O O O O Pm Pm Sm Pm O Pm O O O O O", "tags": "111000111110010001101110010110011100010110000011001010110000011100100001212122111212211222111112212121112212111121222211221111222212112222221121111111111111111111111111111111", "positions_angstrom": [[3.691, 4.573, 13.736], [5.178, 5.291, 13.972], [6.344, 7.445, 9.306], [1.159, 3.825, 6.114], [6.919, 7.622, 6.13], [6.469, 1.469, 6.352], [10.265, 4.072, 10.007], [9.156, 3.524, 11.019], [8.182, 1.378, 13.696], [7.692, 0.125, 11.404], [8.801, 9.29, 13.508], [8.874, 3.632, 6.44], [10.361, 4.846, 8.615], [4.784, 2.116, 13.185], [3.841, 4.795, 5.918], [1.033, 4.197, 7.701], [7.846, 0.888, 7.029], [8.238, 0.938, 10.117], [4.568, 9.904, 10.144], [4.77, 3.497, 5.519], [7.258, 5.9, 11.912], [9.822, 0.872, 10.095], [2.526, 10.373, 19.213], [8.081, 8.376, 7.014], [1.217, 0.791, 8.351], [8.354, 4.757, 11.61], [1.856, 8.238, 7.532], [5.494, 9.545, 20.704], [0.532, 10.476, 9.54], [8.982, 2.022, 6.733], [10.392, 9.069, 8.984], [5.95, 5.089, 12.516], [5.5, 8.582, 10.031], [6.852, 6.424, 10.441], [2.26, 1.358, 7.248], [3.602, 4.779, 7.517], [3.718, 9.927, 8.742], [9.456, 2.461, 13.681], [2.317, 4.683, 5.326], [7.945, 2.555, 10.427], [4.26, 3.144, 14.331], [7.567, 8.204, 8.573], [1.594, 2.268, 6.1], [10.159, 4.002, 5.488], [4.715, 6.122, 5.597], [6.066, 3.047, 6.402], [5.368, 6.703, 14.608], [5.295, 0.816, 10.295], [0.318, 7.854, 8.007], [0.245, 6.421, 8.781], [0.244, 2.019, 14.522], [8.157, 9.908, 6.473], [1.496, 10.37, 10.798], [4.162, 3.597, 8.46], [9.929, 2.72, 12.157], [7.772, 10.399, 13.037], [7.372, 3.883, 5.878], [3.384, 2.216, 8.061], [7.768, 0.681, 8.614], [3.17, 9.232, 7.365], [5.41, 7.195, 6.606], [4.138, 3.882, 10.014], [7.887, 6.901, 12.952], [2.192, 9.527, 12.0], [5.585, 6.609, 8.121], [2.811, 0.039, 6.472], [3.78, 9.596, 11.559], [9.612, 7.793, 6.887], [8.996, 4.578, 7.762], [4.389, 8.449, 6.674], [5.712, 3.369, 7.974], [4.421, 10.343, 21.562], [4.109, 0.678, 24.99], [8.823, 3.716, 14.428], [5.581, 0.679, 23.605], [8.958, 0.831, 21.394], [2.816, 9.436, 25.362], [8.101, 7.678, 23.411], [9.503, 9.365, 21.407], [5.829, 10.308, 19.311], [2.488, 5.709, 18.126], [8.104, 4.178, 23.412], [3.157, 10.411, 16.387], [4.109, 4.179, 24.993], [6.693, 5.932, 23.896], [4.107, 2.008, 19.98], [0.338, 7.519, 16.466], [5.576, 7.68, 23.603], [0.01, 2.428, 25.413], [0.009, 9.43, 25.415], [6.208, 2.05, 19.475], [6.968, 5.992, 21.77], [7.799, 4.073, 21.272], [6.859, 2.278, 21.728], [1.435, 5.986, 21.827], [2.856, 0.68, 23.404], [5.257, 9.428, 25.418], [8.059, 0.88, 19.63], [9.361, 4.178, 24.993], [4.645, 8.205, 20.265], [1.442, 5.933, 23.891], [1.817, 2.514, 21.704], [7.928, 3.36, 19.345], [9.325, 5.501, 20.898], [1.446, 2.431, 23.89], [0.325, 7.682, 23.6], [1.969, 7.631, 19.514], [6.696, 2.429, 23.898], [5.819, 4.22, 20.179], [0.089, 0.786, 20.016], [5.556, 6.263, 20.025], [8.45, 7.584, 21.173], [5.581, 4.18, 23.606], [4.205, 6.059, 21.494], [1.445, 9.431, 23.888], [0.33, 0.681, 23.599], [0.008, 5.93, 25.415], [5.254, 5.93, 25.419], [0.193, 9.347, 17.66], [0.585, 4.181, 20.986], [9.359, 7.68, 24.992], [8.107, 0.673, 23.412], [2.599, 4.143, 16.981], [1.772, 9.358, 21.628], [9.039, 3.638, 17.059], [9.658, 2.05, 18.451], [2.854, 4.181, 23.408], [9.364, 0.677, 24.992], [8.067, 5.932, 25.366], [8.07, 2.431, 25.367], [0.572, 9.235, 19.651], [2.814, 5.935, 25.362], [0.404, 8.724, 14.932], [3.476, 2.196, 15.32], [6.694, 9.43, 23.896], [2.849, 7.689, 23.406], [0.328, 4.182, 23.6], [2.817, 2.432, 25.361], [4.106, 7.681, 24.991], [5.258, 2.429, 25.418], [2.769, 7.447, 21.31], [0.003, 3.746, 19.221], [8.067, 9.429, 25.369], [2.728, 0.678, 21.016], [0.229, 6.092, 14.945], [4.207, 10.594, 14.317], [3.184, 2.008, 17.669], [5.645, 3.942, 14.912], [2.369, 7.394, 16.877], [6.362, 9.982, 13.723], [0.472, 4.036, 15.879], [0.46, 5.766, 17.607], [5.731, 2.247, 17.604], [10.281, 7.469, 13.213], [1.547, 8.078, 12.05], [7.22, 7.287, 19.506], [7.444, 2.568, 15.972], [0.942, 10.706, 15.689], [3.86, 3.842, 21.38], [0.86, 1.893, 17.332], [4.438, 6.306, 18.401], [2.383, 4.587, 19.874], [9.643, 7.769, 19.518], [8.959, 5.553, 18.476], [3.932, 8.779, 17.834], [7.15, 8.019, 14.946], [5.575, 2.783, 11.161], [9.525, 2.804, 21.573], [7.864, 9.371, 18.02], [2.198, 10.296, 13.442], [6.821, 9.194, 21.604], [8.593, 0.913, 17.012], [8.672, 7.484, 16.695], [6.062, 9.012, 16.685]]}, "notes_on_the_results": {"known_limit": "Where our DFT code holds a lanthanide's 4f shell in the core, it uses pslibrary's PAW files with an added f projector. That projector was set by agreement with VASP, so a repeat in VASP isn't wholly independent. "}, "run_times": ["melt and quench of 2 cells with the learned potential PET-MAD, 64 runs (174 atoms): 3,325 to 5,804 s each on 4 vCPUs (AMD EPYC, Intel Xeon).", "r²SCAN relaxation in our DFT code, 128 runs (174 atoms): 193 to 1,130 s each on 16 vCPUs (AMD EPYC, Intel Xeon).", "HSE06 single point in our DFT code, 4 runs (174 atoms): 570 to 1,102 s each on 16 vCPUs (AMD EPYC, Intel Xeon)."]}